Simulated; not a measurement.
{"formula": "Zr2Se3S3", "space_group": "Pm", "property": "Pockels effect", "method": {"name": "r²SCAN perturbation theory for χ⁽²⁾, the Raman tensors and the Born charges, and r²SCAN+rVV10 finite displacements for the vibrations at Γ, in a clamped cell at 0 K and at low optical frequency", "program": "The DFT code, with our own scripts for combining those by Veithen, Gonze and Ghosez's formula", "known_error": "In our tests on three crystals whose gaps in r²SCAN are under 1.5 eV, CdSe's r was 0.9 times the measured one, GaAs's 1.4 times, and CuCl's had the wrong sign."}, "notes": ["r is in Voigt's notation, with x along a, y along b and z normal to both. Symmetry gives the entries that aren't listed, and all change sign in the inverted crystal.", "Each largest value is over all polarisations of the light and directions of the field. The field's sense, which isn't given, is the one that makes r positive, and its parts' signs follow that.", "A field E changes the refractive index n by −n³rE/2.", "The electrons' and the ions' parts are given for the six largest entries only."], "caution": "The crystal's structure or ground state is in some doubt; see the notes after the results.", "structure": {"cell": {"a": 5.344, "b": 3.707, "c": 9.338, "beta": 97.82}, "sites": [["Zr", "1a", 0, 0, 0], ["Zr", "1b", 0.4259, 0.5, 0.6782], ["Se", "1a", 0.1746, 0, 0.495], ["Se", "1a", 0.4753, 0, 0.8962], ["Se", "1b", 0.9498, 0.5, 0.7826], ["S", "1a", 0.5941, 0, 0.5193], ["S", "1b", 0.2358, 0.5, 0.1633], ["S", "1b", 0.8482, 0.5, 0.1671]], "relaxed_in": "r²SCAN+rVV10", "starting_structure": "a calculated one from the Materials Project"}, "values": {"largest_r_pm_per_V": 3.53, "largest_n3r_pm_per_V": 84.4, "largest_n3r_over_the_permittivity_along_the_field_pm_per_V": 8.77, "of_the_largest_r": {"light_polarised": "at θ = 82° from z and φ = 180° from x", "field": "at θ = 84° from z and φ = 180° from x", "electrons_part_pm_per_V": 3.06, "ions_part_pm_per_V": 0.47, "clamped_permittivity_along_the_field": 9.91, "vibrations_that_give_most": [{"frequency_cm-1": 417, "part_pm_per_V": 0.7, "kinetic_energy": "75% on S and 21% on Se"}, {"frequency_cm-1": 266, "part_pm_per_V": -0.21, "kinetic_energy": "53% on Zr, 32% on S and 15% on Se"}, {"frequency_cm-1": 248, "part_pm_per_V": -0.21, "kinetic_energy": "46% on Zr, 37% on Se and 17% on S"}]}, "of_the_largest_n3r_over_the_permittivity": {"light_polarised": "at θ = 87° from z and φ = 180° from x", "field": "at θ = 62° from z and φ = 180° from x", "refractive_index": 2.891, "r_pm_per_V": 3.26, "electrons_part_pm_per_V": 2.79, "ions_part_pm_per_V": 0.47, "clamped_permittivity_along_the_field": 8.99, "vibrations_that_give_most": [{"frequency_cm-1": 417, "part_pm_per_V": 0.83, "kinetic_energy": "75% on S and 21% on Se"}, {"frequency_cm-1": 266, "part_pm_per_V": -0.44, "kinetic_energy": "53% on Zr, 32% on S and 15% on Se"}]}, "r_pm_per_V": {"r11": 3.41, "r51": -0.61, "r13": -0.47, "r31": -0.42, "r33": -0.31, "r53": -0.29, "r62": 0.16, "r21": 0.09, "r23": -0.05, "r42": 0.03}, "electrons_parts_pm_per_V": {"r11": 2.95, "r51": -0.6, "r13": -0.35, "r31": -0.58, "r33": -0.75, "r53": -0.38}, "ions_parts_pm_per_V": {"r11": 0.46, "r51": -0.01, "r13": -0.12, "r31": 0.16, "r33": 0.45, "r53": 0.1}, "refractive_indices_for_light_polarised": {"at θ = 3° from z and φ = 180° from x": 2.372, "at θ = 87° from z and φ = 0° from x": 2.898, "along b": 3.114}}, "ground_state": {"method": "r²SCAN+rVV10", "program": "dft", "energy_above_hull_meV_per_atom": 50, "magnetic_order": "none"}, "notes_on_the_results": {"notes": ["The electrons' response keeps r²SCAN's own gap, which is about 0.9 eV on its k-mesh, though a mesh can miss the band edges. The cell is clamped, as above its acoustic resonances, so the part that a piezoelectric strain adds is left out.", "The product n³r is largest for about the same light and field as r.", "The remaining notes are on the crystal's structure and ground state.", "At its size, the gap in r²SCAN+rVV10 is typically 20 to 40% too narrow, by our tests, and can be under half the real one."]}, "run_times": {"this_property": ["r²SCAN DFPT Raman tensors and χ⁽²⁾ with their ground state (8 atoms, 90 k-points, 840-point k-mesh for the density and further k-points of its own for the field's response): 7.8 min on 16 vCPUs (AMD EPYC).", "r²SCAN+rVV10 finite-difference Γ-point phonons with their ground state (8 atoms, 126 k-points): 8.0 min on 4 vCPUs (Intel Xeon Platinum 8488C).", "r²SCAN DFPT permittivity and Born charges with their ground state (8 atoms, 126 k-points, 480-point k-mesh for the density and further k-points of its own for the field's response): 92 s on 16 vCPUs (AMD EPYC).", "Together these used 3.0 vCPU-hours."]}}